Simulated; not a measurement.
{"formula": "CuTi3Sn2(PO4)6", "space_group": "P1", "property": "relaxed structure and formation energy", "method": {"name": "r²SCAN+U (U = 3 eV on Cu and 1.4 eV on Ti)", "program": "dft", "known_error": "On oxides, oxysalts and halides of mono- and divalent Cu in our tests, each left out of the fit of its elements' energies, it missed measured formation enthalpies by 0.02 eV per atom on average. Its competing phases and elements may have used any of our builds. Put on one zero, their energies agreed within 0.13 meV per atom in nine of ten, but about one magnetic run in fifty ended in another state."}, "notes": ["A learned potential took the relaxation's first steps, and DFT finished it. No distortion of lower symmetry was looked for, except any that an order of spins or orbitals brings, so the crystal may be unstable against one.", "The values with spin–orbit coupling rest on a further run, with no atom moved and the spins started along c. All the others leave it out.", "The hull is built from a list of measured and predicted phases of these elements, in the same method. Most of those were relaxed by a learned potential and then loosely by DFT, which in a few left the potential's cell as it was.", "The energies of the metals with a U, and of O₂, F₂ and Cl₂, each have a shift that is fitted to measured formation enthalpies.", "A label such as Ti1 counts that element's sites, in the structure's order.", "The formation energy is relative to Cu's fitted energy, Ti's fitted energy, grey Sn, black P (measured enthalpies usually start from red P or else from white P, which lies higher) and O₂'s fitted energy.", "In our tests on ten oxides and oxychlorides of divalent Cu, the gap in r²SCAN with a U missed measured ones by 0.4 eV on average, and was from 1.0 too narrow to 0.4 too wide.", "r²SCAN+U can choose the wrong magnetic order, or give one to a crystal that really has none.", "With a U, an order of the d orbitals can distort a crystal far more than it really does."], "caution": "Some of these results are doubtful; see the notes after them.", "values": {"formation_energy_eV_per_atom": -2.523, "energy_above_hull_meV_per_atom": 39, "band_gap_eV": 2.22, "gap_is_direct": false, "least_direct_gap_eV": 2.24, "density_g_per_cm3": 3.61, "volume_Å3_per_atom": 12.98, "magnetic_order": "ferromagnetic", "kind_of_order_is_decided_in_this_method": false, "net_moment_μB_per_formula_unit": 1.0, "formation_energy_with_spin_orbit_eV_per_atom": -2.522, "band_gap_with_spin_orbit_eV": 2.22, "dimensions_of_bonding": 3, "is_polar": true, "nearest_neighbours_Å": {"P–O": 1.5, "Ti–O": 1.84, "Cu–O": 1.91, "Sn–O": 2.14}, "neighbours": {"Cu": "6 O (4 at 1.91 to 2.05 and 2 at 2.36 to 2.38 Å) [CuO₆ octahedron, uneven bonds, angles 72 to 107°]", "Ti1 and Ti2": "6 O at 1.89 to 2.01 Å [TiO₆ octahedron, angles 86 to 93°]", "Ti3": "6 O (3 at 1.84 to 1.85 and 3 at 2.08 to 2.15 Å) [TiO₆ octahedron, uneven bonds, angles 73 to 103°]", "Sn1": "3 O (1 at 2.14, 1 at 2.15 and 1 at 2.21 Å) [distorted SnO₃ trigonal pyramid]", "Sn2": "3 O (1 at 2.25 and 2 at 2.26 Å) [SnO₃, with angles of 68, 69 and 70°]", "P1, P2, P3, P4, P5 and P6": "4 O at 1.50 to 1.57 Å", "O1, O2, O3, O6, O8, O9, O10, O11, O12, O13, O14, O16, O17, O19 and O23": "1 P at 1.51 to 1.57 Å and 1 Ti at 1.84 to 2.01 Å (P–O–Ti 144 to 159°)", "O4 and O7": "1 P at 1.54 Å, 1 Sn at 2.14 to 2.15 Å and 1 Cu at 2.36 to 2.38 Å", "O5, O20 and O22": "1 P at 1.50 to 1.51 Å and 1 Cu at 1.91 to 2.02 Å (P–O–Cu 126 to 135°)", "O15, O18 and O24": "1 P at 1.56 Å, 1 Ti at 2.08 to 2.15 Å and 1 Sn at 2.25 to 2.26 Å", "O21": "1 P at 1.56 Å, 1 Cu at 2.05 Å and 1 Sn at 2.21 Å"}, "shortest_distances_of_other_pairs_Å": {"Cu–Sn": 3.11, "Ti–Sn": 3.24}, "lowest_mixture_of_other_formulas": [{"formula": "Ti4Sn(PO4)6", "space_group": "R-3", "share_of_atoms": 0.729, "formation_energy_eV_per_atom": -2.755, "structure_is_by_analogy": true}, {"formula": "Sn5(PO4)6", "space_group": "R-3", "share_of_atoms": 0.243, "formation_energy_eV_per_atom": -2.275, "structure_is_by_analogy": true}, {"formula": "Cu", "share_of_atoms": 0.028}], "energy_above_that_mixture_meV_per_atom": 39}, "structure": {"cell": {"a": 8.285, "b": 8.363, "c": 9.07, "alpha": 62.94, "beta": 63.93, "gamma": 60.31}, "sites": [["Cu", "1a", 0, 0, 0], ["Ti", "1a", 0.3226, 0.3027, 0.0756], ["Ti", "1a", 0.5307, 0.5109, 0.4565], ["Ti", "1a", 0.8342, 0.8108, 0.55], ["Sn", "1a", 0.1449, 0.1272, 0.6002], ["Sn", "1a", 0.7069, 0.6666, 0.9677], ["P", "1a", 0.1428, 0.412, 0.7642], ["P", "1a", 0.2124, 0.9062, 0.2623], ["P", "1a", 0.4351, 0.686, 0.7648], ["P", "1a", 0.6388, 0.2032, 0.2631], ["P", "1a", 0.7058, 0.1168, 0.7746], ["P", "1a", 0.9265, 0.616, 0.2589], ["O", "1a", 0.0458, 0.8855, 0.4343], ["O", "1a", 0.1314, 0.4671, 0.2147], ["O", "1a", 0.1554, 0.4154, 0.925], ["O", "1a", 0.1569, 0.2131, 0.7846], ["O", "1a", 0.187, 0.8722, 0.1251], ["O", "1a", 0.2128, 0.1077, 0.2108], ["O", "1a", 0.2354, 0.8505, 0.7846], ["O", "1a", 0.29, 0.4751, 0.6016], ["O", "1a", 0.4026, 0.7551, 0.3049], ["O", "1a", 0.4368, 0.5062, 0.9202], ["O", "1a", 0.4913, 0.1909, 0.2138], ["O", "1a", 0.497, 0.6499, 0.5944], ["O", "1a", 0.5267, 0.1342, 0.9271], ["O", "1a", 0.5442, 0.3849, 0.3177], ["O", "1a", 0.5879, 0.7546, 0.749], ["O", "1a", 0.6703, 0.0267, 0.4295], ["O", "1a", 0.6703, 0.2683, 0.606], ["O", "1a", 0.7793, 0.9159, 0.7507], ["O", "1a", 0.7806, 0.5227, 0.3169], ["O", "1a", 0.8226, 0.2041, 0.1206], ["O", "1a", 0.8718, 0.1254, 0.8057], ["O", "1a", 0.8839, 0.7964, 0.1096], ["O", "1a", 0.9074, 0.6562, 0.4199], ["O", "1a", 0.9393, 0.565, 0.7428]], "relaxed_in": "r²SCAN+U (U = 3 eV on Cu and 1.4 eV on Ti)", "before_relaxation": {"source": "a calculated one from the Alexandria database", "space_group": "R3", "cell": {"a": 8.502, "c": 23.37}, "sites": [["Cu", "3a", 0, 0, 0], ["Ti", "3a", 0, 0, 0.1841], ["Ti", "3a", 0, 0, 0.4872], ["Ti", "3a", 0, 0, 0.6935], ["Sn", "3a", 0, 0, 0.3242], ["Sn", "3a", 0, 0, 0.8652], ["P", "9b", 0.0036, 0.292, 0.0883], ["P", "9b", 0.0538, 0.6725, 0.2569], ["O", "9b", 0.0042, 0.8269, 0.2502], ["O", "9b", 0.0173, 0.1939, 0.4385], ["O", "9b", 0.0555, 0.208, 0.7409], ["O", "9b", 0.083, 0.2372, 0.0391], ["O", "9b", 0.1491, 0.6719, 0.2014], ["O", "9b", 0.163, 0.4648, 0.8101], ["O", "9b", 0.1741, 0.718, 0.3102], ["O", "9b", 0.1805, 0.7237, 0.5967]]}}, "notes_on_the_results": {"notes": ["The crystal's relaxation began in space group R3 with 36 atoms in the primitive cell, and didn't keep that symmetry.", "Through its 6 O, Cu shares a face with 1 Sn, and corners with 6 P. Through their 6 O, Ti1 and Ti2 each share corners with 6 P. Through its 6 O, Ti3 shares a face with 1 Sn, and corners with 6 P. Through its 3 O, Sn1 shares a face with 1 Cu, and corners with 3 P. Through its 3 O, Sn2 shares a face with 1 Ti, and corners with 3 P. Through their 4 O, P1, P3 and P5 each share corners with 1 Cu, 3 Ti and 2 Sn. Through their 4 O, P2, P4 and P6 each share corners with 1 Cu and 3 Ti.", "No other structure of this formula was found to lie lower.", "The lowest calculated mixture of competing phases rests on the fitted energy of Cu, with which that metal's compounds are usually off by 0.1 eV for each of its atoms, and seldom by over 0.3. Alloys and other metal-rich compounds of Cu are left out in r²SCAN+U, and one of them might lower the mixture.", "The magnetic order is undecided, since the lowest states are too close to rank with confidence. The spins lie 8.3 Å or more apart and hardly couple, so they would be paramagnetic at all but the lowest temperatures.", "The gap depends on the order: in r²SCAN+U and on the same k-points, another state, with opposed spins and no net moment, has a gap that is 0.05 eV wider.", "Occupations of the d shells' natural orbitals, out of 1 for each spin, with U = 3 eV on Cu and 1.4 eV on Ti: Cu, majority 1.00 × 3, 0.99 × 2 and minority 1.00 × 3, 0.99, 0.23; Ti3, 0.27, 0.26, 0.18, 0.17, 0.15 in both spins; Ti2, 0.27, 0.26, 0.17, 0.16 × 2 in both spins; Ti1, 0.27, 0.26, 0.17, 0.16 × 2 in both spins.", "The electrons with a U may settle in several states, and this is the lowest that a search found in this cell. The orbitals with a U have less symmetry than the starting structure, and the atoms were free to follow.", "The band gap is indirect, from the zone-boundary point k = (0.5, 0.5, 0) to Γ. Both edges of the gap belong to the minority spin. The least direct gap within one spin lies at the zone-boundary point k = (0.5, 0.5, 0). Here k is in the reciprocal axes of the conventional cell."]}, "run_times": {"relaxation_and_ground_state": ["The learned potential PET-MAD, first guess at the structure, which DFT may not use (36 atoms): 14 s on 4 vCPUs (AMD EPYC).", "r²SCAN+U single point (36 atoms, 25 k-points, spin-polarised): 31 s on 16 vCPUs (AMD EPYC).", "r²SCAN+U search for the lowest filling of the orbitals, 3 runs (36 atoms, spin-polarised, light settings): from 1.7 min (8 k-points) to 7.0 min (9 k-points) on 4 vCPUs (Intel Xeon), summing to 13 min.", "r²SCAN+U single point, 25 runs: from 13 s (36 atoms, 3×3×3 k-mesh, light settings) to 2.0 min (72 atoms, 40 k-points, spin-polarised) on 16 vCPUs, summing to 17 min.", "r²SCAN+U relaxation, 2 runs (36 atoms, spin-polarised): 71 s (25 k-points, 9 steps) and 73 s (3×3×3 k-mesh, 7 steps) on 16 vCPUs (AMD EPYC).", "r²SCAN+U single point with band energies, 4 runs (36 atoms, spin-polarised): from 38 s (3×3×3 k-mesh, bands at 17 k-points) to 3.2 min (80 k-points, bands at 121 k-points) on 16 vCPUs, summing to 7.0 min.", "r²SCAN+U+SOC single point with band energies (36 atoms, 3×3×3 k-mesh, bands at 17 k-points): 92 s on 16 vCPUs (AMD EPYC).", "Together these used 8.6 vCPU-hours."]}}